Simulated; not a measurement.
{"material": "amorphous Hf₀.₇Lu₀.₃O₁.₈₅ on Si", "family": "amorphous insulators on silicon, germanium and other cubic channels", "design": {"channel": "Si", "host": "Hf", "guest": "Lu", "share": 0.3, "nitrogen": 0}, "what": "one cell of amorphous Hf₀.₇Lu₀.₃O₁.₈₅", "formula": "Hf24Lu10O63", "method": "Quenched from the melt with the learned potential PET-MAD, which also gave the vibrations, and relaxed with its cell in r²SCAN (our DFT code). The gap with vibrations is from one snapshot, so its difference from the gap at rest is noisy. A gap is at Γ. It passes over one filled level for every 20 anions, and up to as many empty ones that are spread over fewer than ten atoms. The optical permittivity is from r²SCAN in VASP.", "check_against_measurements": {"summary": "This method failed its check, against internal photoemission from one group on 12 channels and photoemission from seven groups on silicon. Between channels, a change in the insulator's conduction edge over the channel's valence edge was 0.68 eV off (root mean square), where 0.5 was allowed and predicting no change gives 0.70. A change of insulator was 0.69 eV off for electrons, against 0.64, and 0.87 for holes, against 0.92. Without silica, both were about twice as far off as predicting no change. Against internal photoemission, the conduction edges of insulators other than silica lay 0.5 eV too low on silicon, on average, and 0.5 eV too high on germanium. Barriers for holes were 0.7 eV too high on average, and Al₂O₃'s and HfO₂'s on silicon 0.9 to 2.3 eV too high. Nine of the alloy channels weren't compared, SiGe among them. The channel's gap, which the barrier for electrons subtracts, is unchecked, as are the density, the permittivity and the bonds.", "properties": {}}, "caveats": ["By our own rule, a cell is partly crystallised if its cations' strongest Bragg peak is over half a perfect crystal's. Glassy ones have 0.15 to 0.4 of it, and some lie between.", "The hybrid's gaps of these glasses can miss those of real films by about 2 eV either way. Silica's is 9.9 eV against a measured 8.9 (Afanas'ev and Stesmans, 2000)."], "quench_ps": 14.1, "partly_crystallised": false, "density_g_cm3": 9.362, "optical_permittivity_zz": 4.084, "gap_ev": {"r2scan": 4.645, "hse06": 5.723, "dielectric_dependent_pbe0": 6.426, "dielectric_dependent_pbe0_with_vibrations": 6.056}, "cations": {"Hf": {"anions_around": 6.417, "median_bond_angstrom": 2.116}, "Lu": {"anions_around": 7.1, "median_bond_angstrom": 2.279}}, "largest_force_left_ev_angstrom": 0.031, "structure_from_learned_potential": {"lattice_angstrom": [[10.824, 0.0, 0.0], [0.0, 10.824, 0.0], [0.0, 0.0, 10.824]], "sites_fractional": [["O", 0.2943, 0.707, 0.8232], ["Hf", 0.4505, 0.981, 0.1496], ["O", 0.2395, 0.6658, 0.5976], ["O", 0.7336, 0.4429, 0.0882], ["Hf", 0.3717, 0.7117, 0.1853], ["O", 0.0451, 0.9332, 0.0641], ["O", 0.2713, 0.9455, 0.8217], ["Lu", 0.3131, 0.534, 0.723], ["O", 0.6543, 0.5936, 0.3004], ["O", 0.3786, 0.5989, 0.3519], ["O", 0.081, 0.2187, 0.6877], ["O", 0.3389, 0.8432, 0.0482], ["O", 0.6685, 0.997, 0.4078], ["O", 0.9601, 0.7078, 0.109], ["Hf", 0.5642, 0.3637, 0.6925], ["Hf", 0.0862, 0.3733, 0.5659], ["O", 0.4482, 0.5923, 0.0784], ["O", 0.56, 0.1158, 0.1895], ["Hf", 0.8931, 0.8935, 0.6653], ["O", 0.2005, 0.6432, 0.1719], ["O", 0.0017, 0.7464, 0.6254], ["O", 0.7427, 0.1919, 0.0365], ["Hf", 0.8987, 0.7923, 0.9437], ["Hf", 0.8184, 0.5849, 0.1856], ["Hf", 0.035, 0.3449, 0.263], ["O", 0.8465, 0.9773, 0.2149], ["O", 0.8313, 0.7509, 0.3013], ["O", 0.1922, 0.4238, 0.9798], ["O", 0.9678, 0.2819, 0.4381], ["O", 0.3156, 0.0989, 0.0915], ["O", 0.0543, 0.7492, 0.3738], ["O", 0.4535, 0.3434, 0.2358], ["Lu", 0.6113, 0.0431, 0.5895], ["Hf", 0.9013, 0.6699, 0.4697], ["O", 0.1195, 0.4512, 0.7429], ["O", 0.1535, 0.4309, 0.3886], ["Hf", 0.5372, 0.5676, 0.4405], ["O", 0.5615, 0.7459, 0.4856], ["O", 0.5404, 0.8229, 0.216], ["Hf", 0.9093, 0.0889, 0.0644], ["Lu", 0.3181, 0.3162, 0.3695], ["O", 0.8105, 0.9547, 0.9653], ["O", 0.5002, 0.5556, 0.6363], ["O", 0.0579, 0.0013, 0.334], ["O", 0.7502, 0.2008, 0.5402], ["Lu", 0.1902, 0.6208, 0.4198], ["Lu", 0.3396, 0.305, 0.053], ["O", 0.9824, 0.4761, 0.1431], ["O", 0.739, 0.2923, 0.3156], ["O", 0.9049, 0.2043, 0.8631], ["Lu", 0.6352, 0.7085, 0.6811], ["Hf", 0.1971, 0.0286, 0.973], ["Lu", 0.3075, 0.2008, 0.6791], ["O", 0.2497, 0.1963, 0.8738], ["O", 0.0215, 0.5435, 0.5437], ["Lu", 0.937, 0.5592, 0.7377], ["O", 0.7619, 0.0228, 0.7218], ["Hf", 0.6641, 0.8248, 0.354], ["Hf", 0.5986, 0.5585, 0.9822], ["O", 0.4952, 0.1889, 0.6342], ["Hf", 0.7871, 0.3864, 0.473], ["O", 0.7682, 0.5692, 0.5676], ["Hf", 0.6183, 0.2884, 0.1738], ["Hf", 0.2186, 0.9846, 0.4151], ["O", 0.2017, 0.2919, 0.21], ["Hf", 0.8788, 0.1801, 0.6743], ["Hf", 0.0972, 0.5737, 0.0361], ["O", 0.2111, 0.9167, 0.5798], ["Hf", 0.4277, 0.8375, 0.8681], ["Hf", 0.7751, 0.3426, 0.9203], ["Hf", 0.9877, 0.8589, 0.2344], ["O", 0.0717, 0.1638, 0.0073], ["O", 0.5388, 0.3552, 0.006], ["O", 0.883, 0.5079, 0.3531], ["O", 0.598, 0.3958, 0.5011], ["Hf", 0.1692, 0.8029, 0.7164], ["O", 0.2774, 0.3686, 0.5721], ["O", 0.9371, 0.2002, 0.2086], ["Lu", 0.8512, 0.1113, 0.3733], ["O", 0.6835, 0.2428, 0.7865], ["O", 0.0153, 0.9015, 0.81], ["O", 0.4078, 0.3651, 0.7786], ["O", 0.324, 0.8968, 0.2915], ["Hf", 0.0816, 0.3011, 0.8669], ["O", 0.2867, 0.1455, 0.4597], ["O", 0.7438, 0.6742, 0.0297], ["O", 0.9371, 0.4364, 0.9036], ["O", 0.9386, 0.0399, 0.5618], ["O", 0.8114, 0.7435, 0.7851], ["O", 0.5433, 0.6893, 0.8607], ["O", 0.5183, 0.9717, 0.9721], ["Lu", 0.6668, 0.0633, 0.8934], ["O", 0.8873, 0.3699, 0.6481], ["O", 0.04, 0.669, 0.8829], ["O", 0.5382, 0.896, 0.7197], ["O", 0.6779, 0.4778, 0.8223], ["O", 0.7848, 0.8123, 0.533]]}, "structure_after_r2scan": {"lattice_angstrom": [[10.781, -0.416, 0.232], [-0.416, 10.752, 0.203], [0.232, 0.203, 10.8]], "sites_fractional": [["O", 0.2704, 0.6922, 0.855], ["Hf", 0.4337, 0.9675, 0.155], ["O", 0.2517, 0.6906, 0.6091], ["O", 0.7412, 0.4351, 0.0845], ["Hf", 0.3975, 0.6685, 0.1823], ["O", 0.0465, 0.9547, 0.0671], ["O", 0.2681, 0.9338, 0.839], ["Lu", 0.3099, 0.5359, 0.7381], ["O", 0.6633, 0.5499, 0.2998], ["O", 0.3876, 0.5746, 0.3595], ["O", 0.0681, 0.2269, 0.6859], ["O", 0.361, 0.805, 0.0622], ["O", 0.6617, 0.0024, 0.4261], ["O", 0.9716, 0.7169, 0.0994], ["Hf", 0.5486, 0.3571, 0.7108], ["Hf", 0.0862, 0.3843, 0.5608], ["O", 0.4448, 0.5382, 0.0749], ["O", 0.5578, 0.0911, 0.2056], ["Hf", 0.8955, 0.8976, 0.6578], ["O", 0.2139, 0.629, 0.1769], ["O", 0.0031, 0.7554, 0.6225], ["O", 0.7417, 0.1799, 0.0477], ["Hf", 0.8915, 0.7916, 0.9382], ["Hf", 0.8271, 0.5746, 0.1802], ["Hf", 0.0413, 0.3644, 0.2572], ["O", 0.8327, 0.9712, 0.2307], ["O", 0.8317, 0.7401, 0.2944], ["O", 0.195, 0.4421, 0.9586], ["O", 0.9683, 0.2911, 0.4347], ["O", 0.3209, 0.0965, 0.0788], ["O", 0.071, 0.7716, 0.3685], ["O", 0.459, 0.3278, 0.2282], ["Lu", 0.5978, 0.0544, 0.6019], ["Hf", 0.9076, 0.6755, 0.4623], ["O", 0.1152, 0.4646, 0.7313], ["O", 0.1599, 0.4475, 0.3867], ["Hf", 0.5486, 0.5572, 0.4452], ["O", 0.5829, 0.7365, 0.4751], ["O", 0.5386, 0.8117, 0.2258], ["Hf", 0.9109, 0.0984, 0.0694], ["Lu", 0.3162, 0.3325, 0.3618], ["O", 0.813, 0.9473, 0.9814], ["O", 0.4994, 0.5504, 0.64], ["O", 0.0459, 0.0125, 0.3295], ["O", 0.7483, 0.1994, 0.5449], ["Lu", 0.2017, 0.6422, 0.4269], ["Lu", 0.3559, 0.3335, 0.0395], ["O", 0.9926, 0.4842, 0.124], ["O", 0.7374, 0.2859, 0.3198], ["O", 0.8954, 0.1936, 0.8697], ["Lu", 0.6279, 0.7126, 0.6772], ["Hf", 0.1949, 0.053, 0.9625], ["Lu", 0.2682, 0.1598, 0.6501], ["O", 0.2405, 0.2027, 0.8465], ["O", 0.0309, 0.5589, 0.5355], ["Lu", 0.9222, 0.559, 0.7305], ["O", 0.7566, 0.0124, 0.7215], ["Hf", 0.6789, 0.8481, 0.343], ["Hf", 0.6046, 0.5434, 0.9691], ["O", 0.4666, 0.187, 0.6586], ["Hf", 0.7836, 0.3849, 0.4698], ["O", 0.7712, 0.5712, 0.5617], ["Hf", 0.6213, 0.2689, 0.1814], ["Hf", 0.1961, 0.9807, 0.417], ["O", 0.2076, 0.3188, 0.1991], ["Hf", 0.8731, 0.1825, 0.6776], ["Hf", 0.1212, 0.5963, 0.0202], ["O", 0.2006, 0.9535, 0.6018], ["Hf", 0.4221, 0.8282, 0.8758], ["Hf", 0.7672, 0.3325, 0.9222], ["Hf", 0.984, 0.8651, 0.2301], ["O", 0.0747, 0.1865, 0.0092], ["O", 0.5643, 0.3324, 0.0001], ["O", 0.8995, 0.51, 0.3454], ["O", 0.597, 0.3866, 0.5183], ["Hf", 0.1604, 0.8014, 0.7316], ["O", 0.2765, 0.3606, 0.576], ["O", 0.9388, 0.2109, 0.2089], ["Lu", 0.8563, 0.1148, 0.3813], ["O", 0.6763, 0.2327, 0.7863], ["O", 0.0087, 0.9121, 0.8072], ["O", 0.4216, 0.4039, 0.8324], ["O", 0.3137, 0.9039, 0.3045], ["Hf", 0.0776, 0.3134, 0.8612], ["O", 0.2699, 0.149, 0.4398], ["O", 0.7438, 0.6671, 0.0271], ["O", 0.9319, 0.4301, 0.8927], ["O", 0.9431, 0.056, 0.5611], ["O", 0.8021, 0.7465, 0.779], ["O", 0.5347, 0.6811, 0.8653], ["O", 0.5118, 0.9675, 0.9692], ["Lu", 0.6775, 0.0506, 0.9025], ["O", 0.8861, 0.3738, 0.6415], ["O", 0.0323, 0.6783, 0.8677], ["O", 0.5259, 0.8833, 0.7136], ["O", 0.6917, 0.4774, 0.8143], ["O", 0.8054, 0.8244, 0.5127]]}, "run_times": ["r²SCAN and HSE06 on the channel's crystal in our DFT code (8 atoms): 26 s on 16 vCPUs (Intel Xeon).", "melt, quench and vibrations of the glass with PET-MAD, 6 runs (97 atoms): 1,562 to 2,015 s each on 4 vCPUs (AMD EPYC).", "r²SCAN relaxation of the glass in our DFT code, 6 runs (97 atoms): 125 to 621 s each on 16 vCPUs (AMD EPYC, Intel Xeon).", "levels of the glass in our DFT code, once with HSE06 and twice with dielectric-dependent PBE0, 6 runs (97 atoms): 399 to 731 s each on 16 vCPUs (AMD EPYC, Intel Xeon).", "melt and quench of the insulator on the channel with PET-MAD, 10 runs (218 atoms): 558 to 1,897 s each on 16 vCPUs (AMD EPYC, Intel Xeon).", "r²SCAN relaxation of the stack in our DFT code, 10 runs (218 atoms): 153 to 348 s each on 16 vCPUs (AMD EPYC, Intel Xeon)."]}